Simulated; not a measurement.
{"material": "amorphous Al₅₄Si₄₆ oxide", "nominal_atomic_percent": {"Al": 19.78, "O": 63.37, "Si": 16.85}, "how_its_cells_were_made": "The learned potential PET-MAD-S 1.6 cooled 6 melts of about 101 atoms (starting temperature 3800 to 4200 K) at 84 to 92 K/ps, with its pressure corrected to DFT's, to 45% of their starting temperature, and then to 300 K in a few ps. VASP, in r²SCAN+rVV10 without spin, then relaxed each glass's atoms and volume at 0 K. Springs kept the hot anions from pairing. So fast a quench leaves more disorder than a real glass has, and the composition may really crystallise or unmix.", "cells": 6, "density": {"method": "The volume that VASP's r²SCAN+rVV10 gave after the learned potential's quench.", "known_error": "It was 4% from the measured density (root mean square) in 45 oxide glasses and dense films.", "g_per_cm3": 2.67}, "thermal_conductivity": {"method": "Calculated by the harmonic theory of Allen and Feldman, in r²SCAN+rVV10 without spin, by our plane-wave PAW DFT code. That relaxed each cell's atoms again at its volume, to 0.003 eV/Å, and found its force constants by perturbation theory, at 500 eV and Γ. They were interpolated to 4×4×4 wavevectors, with the long-ranged forces of the Born charges. A mode's diffusivity sums its couplings to the others by the heat flux, and we gave that sum's delta function a Gaussian's standard deviation of 1.5 meV, which is four spacings of the lower half of the modes. The modes have Bose–Einstein statistics, and the structure is frozen at every temperature. Anharmonicity, the long free paths of sound waves, any electrons' heat and a film's interfaces are left out.", "known_error": "It usually reads low, and it failed its check on films. For about 55 bulk oxide glasses at room temperature, it gave a median 0.8 of the measured value, and 0.65 to 1.1 for eight in ten. About a quarter of those were measured as diffusivities, which we multiplied by our own heat capacities. For 19 oxide and nitride films the median was 0.8 too, but that range was 0.5 to 1.6, and it predicted the changes between one laboratory's films no better than assuming none. In–Zn and In–Ga–Zn oxides read 0.45 to 0.75, and no oxide of Hf or Zr could be checked. Other temperatures are nearly unchecked, and the cold values can be much lower still, as Si₃N₄'s was at 100 K.", "numerical_tests": "In tests on three to fourteen oxide cells each, other k-points, a higher cutoff or HSE06 moved the value at 300 K by under 2%. Twice the atoms moved Al₂O₃'s by 2%, and SiO₂'s by −1 ± 8%. VASP's force constants, with our own sum, agreed within 3% in two cells.", "cautions": ["Some of these results are doubtful; see the notes after them."], "at_300_k_w_per_m_k": 1.06, "its_standard_error_over_the_cells": 0.02, "by_cell_at_300_k_w_per_m_k": {"1": 1.14, "2": 1.04, "3": 1.07, "4": 1.08, "5": 1.05, "6": 0.975}, "thermal_diffusivity_at_300_k_mm2_per_s": 0.518, "by_temperature_w_per_m_k": {"100 K": 0.478, "150 K": 0.696, "200 K": 0.854, "250 K": 0.971, "300 K": 1.06, "400 K": 1.17, "500 K": 1.24, "600 K": 1.29}, "notes_on_the_results": {"cautions": ["In cells 1 and 5, some interpolated modes away from Γ are imaginary, and are left out."]}}, "minimum_thermal_conductivity": {"method": "Cahill and Pohl's formula, for comparison, with the speeds of sound from Voigt's averages of VASP's r²SCAN+rVV10 elastic constants. For those a learned potential proposed how the ions follow a strain.", "known_error": "For about 75 oxides and nitrides, the value at 300 K was a median 1.0 times the measured one, and 0.7 to 1.6 for eight in ten. Such cells' Young's moduli average about a fifth under the measured ones, so the speeds are probably a tenth low.", "longitudinal_and_transverse_speeds_km_per_s": [6.5, 3.77], "at_300_k_w_per_m_k": 1.2, "at_high_temperature_w_per_m_k": 1.5}, "thermodynamics": {"method": "Our harmonic sums over the same r²SCAN+rVV10 modes of our DFT code, at constant volume.", "known_error": "They weren't checked against measurements. They leave out anharmonicity, expansion, the glass transition and the configurational entropy.", "heat_capacity_j_per_g_k": {"100 K": 0.252, "150 K": 0.414, "200 K": 0.552, "250 K": 0.668, "300 K": 0.763, "400 K": 0.902, "500 K": 0.993, "600 K": 1.05}, "vibrational_entropy_at_300_k_j_per_k_and_mole_of_atoms": 13.9, "zero_point_energy_mev_per_atom": 97.6}, "vibrations": {"method": "Our sums over the same harmonic r²SCAN+rVV10 modes and Allen–Feldman diffusivities of our DFT code, with the cells pooled. A participation ratio is 1 where all atoms share a mode's energy equally.", "known_error": "They weren't checked against measurements. In four cells of various glasses, VASP's wavenumbers agreed within about 5 cm⁻¹ (root mean square). So small a cell describes the lowest band poorly, and overstates a localised mode's participation ratio.", "columns": ["per cent of the modes", "their mean diffusivity in mm²/s", "per cent of the conductivity at 300 K", "their mean participation ratio at Γ", "per cent of the infrared intensity at Γ, by the Born charges of every cell"], "by_wavenumber_per_cm": {"0 to 100": [4.3, 1.012, 13.4, 0.45, 0.3], "100 to 200": [11.8, 0.735, 25.9, 0.5, 1.0], "200 to 300": [13.4, 0.591, 21.9, 0.47, 3.0], "300 to 400": [13.6, 0.467, 15.7, 0.48, 6.6], "400 to 500": [11.0, 0.384, 9.1, 0.46, 8.8], "500 to 600": [8.8, 0.328, 5.2, 0.37, 8.8], "600 to 700": [7.9, 0.344, 4.0, 0.35, 11.2], "700 to 800": [7.7, 0.26, 2.4, 0.29, 10.2], "800 to 900": [5.8, 0.188, 1.0, 0.18, 12.3], "900 to 1000": [3.9, 0.104, 0.3, 0.1, 7.1], "1000 to 1100": [6.2, 0.145, 0.5, 0.12, 17.5], "1100 to 1200": [4.8, 0.249, 0.5, 0.11, 11.3], "1200 to 1300": [0.9, 0.194, 0.1, 0.05, 1.9]}}, "dielectric_response": {"method": "Perturbation theory in r²SCAN+rVV10 by our DFT code, on a shifted 2×2×2 mesh, with the ions' part from the harmonic modes at Γ. One soft mode can dominate that part in a cell, so these are medians over every cell.", "known_error": "These weren't themselves checked against measurements. In 356 oxide cells both constants were a median 2% above those of a method in VASP, whose static constant erred by about 25% against measured oxides. That one was 1.6 to 1.8 times too high for five of nine films with much La or Zr, and only 0.4 to 0.6 of the four highest measured constants, those of Nb₂O₅, SrTa₂O₆, LaLuO₃ and a bismuth borate.", "electronic_dielectric_constant": 2.49, "static_dielectric_constant": 6.15, "mean_born_charges_e": {"Al": 2.73, "O": -1.7, "Si": 3.18}}, "run_times": ["r²SCAN+rVV10 relaxation, perturbation theory with a field and Allen–Feldman sums in our DFT code, 6 runs (101 atoms): 333 to 476 s each on 16 vCPUs (AMD EPYC)."]}